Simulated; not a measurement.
{"formula": "Pt2Al3", "space_group": "P-3m1", "property": "phonon spectrum", "method": {"name": "harmonic phonons by finite displacements in r²SCAN", "program": "The DFT code for the forces and phonopy 4.13 for the interpolation, with our own scripts for the force constants and sums", "known_error": "In our tests on crystals that r²SCAN makes metals without moments, the entropy at 298 K was typically 2% from the measured one and at worst 13% too low (13 crystals), the highest optical frequency at Γ, without any longitudinal shift, typically 4% and at worst 14% (14), and the zone's boundary wasn't tested."}, "notes": ["The force constants are from frozen waves at 4 distinct wavevectors, on a superlattice that is at least 8 Å across.", "The electrons are smeared by 0.15 eV, which weakens any anomaly that comes from the Fermi surface.", "On a superlattice under 10 Å across the displacements may be off by 5% or more, since it has few of the long waves on which they rest.", "The sums over the modes are given whether or not the crystal survives to each temperature, and leave out anharmonicity, thermal expansion and the electrons' part.", "The k-points can move a metal's low modes far: in our tests a denser mesh raised one by half in one metal, and made a large imaginary one real in another.", "An instability that the Fermi surface causes between the calculated wavevectors could be missed, as could a weak one to a uniform strain.", "The Debye temperature is that of a Debye spectrum with the same mean frequency, and can lie far from the usual one, which rests on the sound waves.", "The dispersion's lines are in the reciprocal axes of the conventional cell, and run from Γ up to the wave that doubles the primitive cell. A point with * is interpolated, which is least sure for the lowest branches, and can make a real mode imaginary. On a superlattice under 10 Å across, a low mode with * can be off by half or more, as one was in our test of HfVGe.", "The values leave out spin–orbit coupling."], "caution": "The crystal's structure or ground state is in some doubt; see the notes after the results.", "values": {"has_imaginary_modes": false, "highest_frequency_cm-1": 402, "optical_frequencies_at_gamma_cm-1": [113, 113, 144, 179, 208, 208, 272, 272, 321, 334, 334, 358], "frequencies_at_zone_boundary_cm-1": {"A": [67, 67, 104, 104, 127, 129, 190, 214, 214, 263, 263, 337, 337, 350, 367], "M": [86, 96, 104, 116, 119, 135, 156, 202, 234, 268, 276, 334, 347, 351, 368], "L": [92, 92, 102, 104, 135, 147, 153, 202, 234, 273, 283, 318, 334, 370, 402]}, "dispersion_cm-1": {"(ζ, 0, 0)": {"ζ = 0": [0, 0, 0, 113, 113, 144, 179, 208, 208, 272, 272, 321, 334, 334, 358], "ζ = 1/8*": [33, 36, 55, 113, 114, 141, 177, 208, 215, 268, 270, 325, 335, 336, 360], "ζ = 1/4*": [60, 66, 95, 112, 119, 135, 170, 206, 229, 263, 270, 332, 335, 343, 362], "ζ = 3/8*": [78, 87, 108, 114, 124, 130, 161, 203, 234, 265, 274, 334, 341, 350, 366], "ζ = 1/2": [86, 96, 104, 116, 119, 135, 156, 202, 234, 268, 276, 334, 347, 351, 368]}, "(ζ, ζ, 0)": {"ζ = 0": [0, 0, 0, 113, 113, 144, 179, 208, 208, 272, 272, 321, 334, 334, 358], "ζ = 1/6*": [68, 73, 102, 117, 117, 132, 165, 215, 225, 258, 277, 334, 340, 342, 362], "ζ = 1/4*": [88, 95, 112, 116, 119, 134, 150, 225, 226, 248, 291, 342, 345, 346, 361], "ζ = 1/3*": [97, 108, 108, 113, 113, 139, 143, 233, 233, 237, 297, 344, 344, 355, 355], "ζ = 1/2": [86, 96, 104, 116, 119, 135, 156, 202, 234, 268, 276, 334, 347, 351, 368]}, "(0, 0, ζ)": {"ζ = 0": [0, 0, 0, 113, 113, 144, 179, 208, 208, 272, 272, 321, 334, 334, 358], "ζ = 1/8*": [24, 24, 44, 112, 112, 144, 181, 209, 209, 270, 270, 325, 335, 335, 360], "ζ = 1/4*": [45, 45, 81, 110, 110, 143, 185, 211, 211, 268, 268, 334, 336, 336, 364], "ζ = 3/8*": [60, 60, 106, 106, 109, 139, 188, 213, 213, 264, 264, 336, 336, 345, 367], "ζ = 1/2": [67, 67, 104, 104, 127, 129, 190, 214, 214, 263, 263, 337, 337, 350, 367]}}, "density_of_states": {"bin_width_cm-1": 25, "percent_of_modes": [0, 1, 3, 11, 16, 11, 5, 1, 8, 7, 7, 5, 2, 13, 8, 3, 0]}, "mean_frequency_cm-1": 212, "mean_frequency_by_element_cm-1": {"Pt": 115, "Al": 277}, "debye_temperature_of_the_mean_frequency_K": 407, "widest_gap_cm-1": 12, "branch_groups": [{"branches": 7, "range_cm-1": [0, 190], "kinetic_energy_percent": {"Pt": 82, "Al": 18}}, {"branches": 4, "range_cm-1": [202, 310], "kinetic_energy_percent": {"Al": 97}}, {"branches": 4, "range_cm-1": [318, 402], "kinetic_energy_percent": {"Al": 97}}], "zero_point_energy_meV_per_atom": 39.4, "vibrational_free_energy_meV_per_atom": {"50 K": 39, "100 K": 36, "200 K": 21, "298 K": -5, "600 K": -124, "1000 K": -341}, "vibrational_entropy_J_per_K_mol_atoms": {"50 K": 2.5, "100 K": 8.8, "200 K": 20.5, "298 K": 29.0, "600 K": 45.5, "1000 K": 58.0}, "isochoric_heat_capacity_J_per_K_mol_atoms": {"50 K": 5.6, "100 K": 13.0, "200 K": 20.2, "298 K": 22.5, "600 K": 24.3, "1000 K": 24.7}, "isochoric_specific_heat_at_298_K_J_per_g_K": 0.239, "mean_on_site_force_constant_N_per_m": {"Pt": 172, "Al": 131}, "rms_displacement_along_one_axis_at_298_K_Å": {"Pt": 0.063, "Al": 0.076}, "rms_displacement_along_one_axis_at_0_K_Å": {"Pt": 0.029, "Al": 0.05}, "rms_displacement_by_axis_at_298_K_Å": {"Pt": {"c": 0.06, "perpendicular to c": 0.064}, "Al": {"c": 0.079, "perpendicular to c": 0.075}}}, "structure": {"cell": {"a": 4.208, "c": 5.196}, "sites": [["Pt", "2d", "1/3", "2/3", 0.1661], ["Al", "1a", 0, 0, 0], ["Al", "2d", "1/3", "2/3", 0.647]], "relaxed_in": "r²SCAN", "starting_structure": "a calculated one from the Materials Project"}, "ground_state": {"method": "r²SCAN", "program": "dft", "energy_above_hull_meV_per_atom": 0, "magnetic_order": "none"}, "notes_on_the_results": {"notes": ["The zone's boundary is listed only where a wave doubles the cell. The softest mode there has 92% of its kinetic energy on Pt, and moves the atoms mostly perpendicular to c. Pt moves furthest.", "The remaining notes are on the crystal's structure and ground state.", "Learned potentials relaxed some other structures of this formula and put them higher, and DFT didn't calculate them, so one may still be lower."]}, "run_times": {"this_property": ["r²SCAN single point (5 atoms, 1,152 k-points): 4 s on 4 vCPUs (AMD EPYC).", "r²SCAN single point, 21 runs: from 7 s (5 atoms, 1,152 k-points) to 26 s (10 atoms, 576 k-points) on 16 vCPUs, summing to 5.3 min.", "phonopy, phonon spectrum and thermal properties from given force constants (5 atoms): 1 s on 4 vCPUs (Intel Xeon).", "phonopy, phonon density of states from given force constants (5 atoms): 1 s on 4 vCPUs (Intel Xeon).", "phonopy, phonon dispersion from given force constants (5 atoms): 1 s on 4 vCPUs (Intel Xeon).", "Together these used 85 vCPU-minutes."]}}